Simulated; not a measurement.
{"formula": "ZrCoGe", "space_group": "Pnma", "property": "electron–phonon coupling and superconductivity", "method": {"name": "An attempt at harmonic phonons and their coupling to the electrons by linear response in r²SCAN, without spin–orbit coupling, and then at the isotropic Eliashberg equations, with an assumed μ* of 0.13, the conventional value (arXiv:cond-mat/9604124), which we take at the phonons' root mean square energy", "program": "dft", "known_error": "In our tests on 39 superconductors it gave 0.3 to 5.5 times the measured transition temperature, and typically 1.3 times, on 20 its λ was typically 1.5 times the value inferred from experiment, and a few metals that hardly superconduct, or don't, got transitions of up to 12 K."}, "notes": ["The remaining notes are on the crystal's structure and ground state.", "r²SCAN can give a metal moments that are too large, or that the real one lacks, and can choose the wrong order."], "caution": "Some of these results are doubtful; see the notes after them.", "structure": {"cell": {"a": 6.542, "b": 4.03, "c": 7.104}, "sites": [["Zr", "4c", 0.0017, 0.25, 0.2061], ["Co", "4c", 0.3511, 0.25, 0.9308], ["Ge", "4c", 0.2229, 0.25, 0.6004]], "relaxed_in": "r²SCAN", "starting_structure": "a calculated one from the Materials Project"}, "values": {"electron_phonon_coupling_lambda": null, "superconducting_temperature_K": null}, "ground_state": {"method": "r²SCAN", "program": "dft", "energy_above_hull_meV_per_atom": 0, "magnetic_order": "antiferromagnetic"}, "notes_on_the_results": {"notes": ["No value is given. The ground state has moments, which a run in PBEsol didn't keep, and this calculation is of the crystal without them.", "The run's numbers follow all the same. They may be far off.", "The DFT code relaxed the crystal again in r²SCAN, where its volume is 1.7% smaller and its cell's proportions change by 4%. Linear response gave its harmonic phonons and their coupling to the electrons, on a mesh that stands for a supercell 12 Å wide. The electrons' smearing of 0.4 eV, with which the phonons were calculated, can hide a weak charge-density wave. For the sums over the Fermi surface, the phonons and their coupling were interpolated onto a much denser mesh.", "Coupling: λ = 0.39, with 0.65 states per eV per atom at r²SCAN's Fermi level. The phonons that couple have a logarithmic mean of 19.5 meV and a root mean square of 21.7 meV, so λ⟨ω²⟩ = 183 meV². That product goes inversely as the mass of the atoms that move, so it weighs light atoms most, and compares the strength of scattering only between crystals of like masses. The highest phonon is 35.9 meV.", "Phonons under 20.6 meV give half of λ. By wavevector, the 46% of the zone that couples most strongly gives half. The three lowest of the 36 branches give 13%. By the atoms that move, Zr gives 0.15, Co gives 0.13 and Ge gives 0.11.", "Transition: the isotropic Eliashberg equations give 0.29 K with an assumed repulsion of μ* = 0.13 at the phonons' root mean square energy, 0.73 K with 0.10 and none down to 0.1 K with 0.16. McMillan's formula gives 0.33 K, and Allen and Dynes's 0.33 K.", "The anisotropic equations, which let the gap vary over the Fermi surface as it can in a clean crystal, and follow the density of states away from the Fermi level, give 0.33 K. At a quarter of that temperature, the middle 90% of the states at the Fermi level have gaps of 0.040 to 0.065 meV, a spread of 51% of their mean. With a transition under 1 K, that spread is unsure, and isn't among the values.", "The coupling makes the electrons 1 + λ = 1.39 times as heavy, and with that their heat capacity over the temperature is γ = 6.40 mJ/(mol K²) per formula unit. The bands alone give a plasma energy of E = 2.6 eV and a Fermi speed of v = 0.24 × 10⁶ m/s, in the mean over directions. Without defects, the London penetration depth is then ħc√(1 + λ)/E = 90 nm. Mitrović's fit gives a superconducting gap of Δ = 0.0437 meV for the isotropic transition, and so a coherence length of ħv/(πΔ(1 + λ)) = 844 nm.", "With an eighth of the points on the mesh for the Fermi surface, λ comes out within 1%, and the transition within 0.1 K. The full mesh's density of states is within 3% of the converged one. The phonons' own mesh wasn't refined. At q = (0, 0, 0.5), q = (0, 0.5, 0), q = (0, 0.5, 0.5), q = (0.5, 0, 0.5), q = (0.5, 0.5, 0) and q = (0.5, 0.5, 0.5) in the reciprocal axes of the cell that is given, where a distortion would double the primitive cell, the phonons are merely interpolated, so an instability there could be missed.", "The remaining notes are on the crystal's structure and ground state.", "Learned potentials relaxed some other structures of this formula and put them higher, and DFT didn't calculate them, so one may still be lower."]}, "run_times": {"this_property": ["r²SCAN single point, 2 runs (12 atoms): 7 s (54 k-points) and 30 s (450 k-points) on 4 vCPUs (AMD EPYC).", "r²SCAN relaxation (12 atoms, 224 k-points, 6 steps): 14 s on 16 vCPUs (AMD EPYC).", "r²SCAN DFPT electron–phonon coupling with its ground state, Boltzmann resistivity and Eliashberg equations (12 atoms, 324 k-points, 12-point q-mesh, 6,144-point fine k- and q-mesh): 35 min on 60 vCPUs (Intel Xeon).", "Together these used 35 vCPU-hours."]}}